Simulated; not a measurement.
{"formula": "Y2Pd2Cu3", "space_group": "C2/m", "property": "relaxed structure and formation energy", "method": {"name": "r²SCAN", "program": "dft", "known_error": "On alloys and other crystals with few anions or none in our tests, it missed measured formation enthalpies by 0.05 eV per atom and volumes by 1.5% on average. Its competing phases and elements may have used any of our builds. Put on one zero, their energies agreed within 0.13 meV per atom in nine of ten, but about one magnetic run in fifty ended in another state."}, "notes": ["A learned potential took the relaxation's first steps, and DFT finished it. No distortion of lower symmetry was looked for, except any that an order of spins or orbitals brings, so the crystal may be unstable against one.", "The hull is built from a list of measured and predicted phases of these elements, in the same method. Most of those were relaxed by a learned potential and then loosely by DFT, which in a few left the potential's cell as it was.", "In our tests the cohesive energies of 22 transition metals missed by 0.4 eV per atom on average, and a compound carries its elements' errors in proportion.", "The states at the Fermi level are averaged over about 0.1 eV.", "A label such as Cu1 counts that element's sites, in the structure's order.", "The formation energy is relative to hcp Y (ferromagnetic in r²SCAN, unlike the real metal; the moments lower that metal by about 40 meV per Y atom), fcc Pd (ferromagnetic in r²SCAN, unlike the real metal; the moments lower that metal by about 10 meV per Pd atom) and fcc Cu.", "Our list of phases has no other structure of this formula, so none was compared."], "values": {"formation_energy_eV_per_atom": -0.502, "energy_above_hull_meV_per_atom": 52, "cohesive_energy_eV_per_atom": 4.52, "band_gap_eV": 0.0, "states_at_fermi_level_per_eV_per_atom": 0.49, "unenhanced_sommerfeld_coefficient_mJ_per_K2_per_mol_of_atoms": 1.16, "density_g_per_cm3": 7.88, "volume_Å3_per_atom": 17.51, "magnetic_order": "none", "dimensions_of_bonding": 3, "is_polar": false, "nearest_neighbours_Å": {"Cu–Cu": 2.51, "Pd–Cu": 2.62, "Y–Pd": 2.85}, "neighbours": {"Y": "4 Pd (1 at 2.85, 2 at 2.91 and 1 at 2.94 Å), 8 Cu at 2.92 to 3.26 Å and 1 Y at 3.47 Å [1 more Pd at 3.45 Å]", "Pd": "5 Cu (2 at 2.62, 2 at 2.63 and 1 at 2.73 Å), 4 Y (1 at 2.85, 2 at 2.91 and 1 at 2.94 Å) and 1 Pd at 3.05 Å", "Cu1": "2 Cu at 2.54 Å, 4 Pd at 2.62 Å and 6 Y (2 at 3.19 and 4 at 3.26 Å) [distorted icosahedron]", "Cu2": "2 Cu at 2.51 and 2.54 Å, 3 Pd (2 at 2.63 and 1 at 2.73 Å) and 5 Y (2 at 2.92, 1 at 2.97 and 2 at 3.13 Å)"}, "lowest_mixture_of_other_formulas": [{"formula": "Y3Pd4", "space_group": "R-3", "share_of_atoms": 0.455, "formation_energy_eV_per_atom": -0.933, "structure_is_from": "the Materials Project"}, {"formula": "YCu5", "space_group": "P6/mmm", "share_of_atoms": 0.39, "formation_energy_eV_per_atom": -0.194, "structure_is_from": "the Materials Project"}, {"formula": "YPdCu4", "space_group": "F-43m", "share_of_atoms": 0.156, "formation_energy_eV_per_atom": -0.35, "structure_is_by_analogy": true}], "energy_above_that_mixture_meV_per_atom": 52}, "structure": {"cell": {"a": 9.591, "b": 4.276, "c": 6.386, "beta": 110.6}, "sites": [["Y", "4i", 0.3525, 0, 0.2467], ["Pd", "4i", 0.3603, 0, 0.791], ["Cu", "2a", 0, 0, 0], ["Cu", "4i", 0.1046, 0, 0.4245]], "relaxed_in": "r²SCAN", "before_relaxation": {"source": "a calculated one from the Alexandria database", "space_group": "C2/m", "cell": {"a": 9.659, "b": 4.339, "c": 6.431, "beta": 110.68}, "sites": [["Y", "4i", 0.3525, 0, 0.2455], ["Pd", "4i", 0.3594, 0, 0.7908], ["Cu", "2a", 0, 0, 0], ["Cu", "4i", 0.1053, 0, 0.4258]]}}, "notes_on_the_results": {"notes": ["No lower state came from starting with parallel or opposed spins."]}, "run_times": {"relaxation_and_ground_state": ["The learned potential PET-MAD, first guess at the structure, which DFT may not use (7 atoms): 13 s on 4 vCPUs (AMD EPYC).", "r²SCAN single point, 6 runs (7 atoms): from 10 s (288 k-points, light settings) to 22 s (288 k-points, spin-polarised, light settings) on 4 vCPUs (AMD EPYC), summing to 97 s.", "r²SCAN single point, 5 runs: from 9 s (7 atoms, 784 k-points) to 23 s (14 atoms, 144 k-points, spin-polarised, light settings) on 16 vCPUs (AMD EPYC), summing to 78 s.", "r²SCAN relaxation, 2 runs (7 atoms): 15 s (288 k-points, 6 steps) and 19 s (784 k-points, 4 steps) on 16 vCPUs (AMD EPYC).", "r²SCAN single point with band energies (7 atoms, 400 k-points, bands at 506 k-points): 14 s on 16 vCPUs (AMD EPYC).", "Together these used 41 vCPU-minutes."]}}